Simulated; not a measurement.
{"formula": "AlSb", "space_group": "F-43m", "property": "thermal expansion", "method": {"name": "the quasi-harmonic approximation to first order (Grüneisen's relation), by finite displacements in r²SCAN+rVV10", "program": "The DFT code for the forces and stresses, with our own scripts for the phonons and their sums", "known_error": "In our test of r²SCAN on 31 insulators without moments, mostly simple and all bonded in three dimensions, the mean coefficient near 300 K was typically 9% from the measured one, and nine in ten were within 20%."}, "notes": ["The phonons are frozen waves at 6 special wavevectors, in supercells of up to 12 atoms, with the crystal pulled and pushed by up to 0.8%.", "The modes and the stiffness are kept as at 0 K, so above 300 K a real crystal's coefficient usually rises further than these do.", "The full quasi-harmonic approximation, which lets the crystal soften as it swells, tends to overshoot in insulators. Here it takes each frequency as a straight line in the strain, which raised its value by 1 to 8% in our test on seven cubic crystals.", "In our test, a finer set of wavevectors typically moved the Grüneisen parameter of a group of modes by under 0.1, but by up to 0.4, and its mean frequency by up to 6%.", "Left out are defects, melting and other changes of phase, and any anharmonicity beyond the modes' shift with strain.", "A mean coefficient is over the directions, and at one temperature unless a range is named. The bulk moduli are Reuss's bound. Those at 0 and 300 K are the static lattice's at those temperatures' volumes, so they have only the softening that comes from swelling. The modes are grouped by frequency, and their Grüneisen parameters are weighted by heat capacity. Those, the thermal pressures and any compliances are at the volume of 0 K with zero-point motion, and the mean coefficient is the thermal pressure over three times the modulus there.", "The values leave out spin–orbit coupling.", "The remaining notes are on the crystal's structure and ground state.", "The gap in r²SCAN+rVV10 is typically 20 to 30% too narrow, by our tests.", "With spin–orbit coupling a gap in r²SCAN+rVV10 is usually too narrow, so it needn't be nearer the real one than the gap without."], "structure": {"cell": {"a": 6.159}, "sites": [["Al", "4a", 0, 0, 0], ["Sb", "4c", 0.25, 0.25, 0.25]], "relaxed_in": "r²SCAN+rVV10", "starting_structure": "a measured one from the Crystallography Open Database"}, "values": {"mean_linear_expansion_at_300_K_1e-6_per_K": 4.3, "mean_linear_expansion_by_temperature_1e-6_per_K": {"100 K": 0.8, "200 K": 3.4, "300 K": 4.3, "400 K": 4.7, "500 K": 4.9, "700 K": 5.0, "1000 K": 5.1, "1300 K": 5.2}, "mean_linear_expansion_from_300_to_1000_K_1e-6_per_K": 4.9, "fully_quasi_harmonic_expansion_at_300_K_1e-6_per_K": 4.4, "mean_gruneisen_parameter_at_300_K": 0.57, "mean_frequency_by_half_of_the_modes_cm-1": {"lower": 92, "upper": 307}, "gruneisen_parameter_by_half_of_the_modes": {"lower": -0.1, "upper": 1.3}, "part_of_mean_expansion_by_half_of_the_modes_1e-6_per_K": {"lower": -0.4, "upper": 4.7}, "thermal_pressure_at_300_K_MPa_per_K": 0.73, "zero_point_swelling_percent_of_volume": 0.38, "volume_at_300_K_Å3_per_atom": 29.36, "density_at_300_K_g_per_cm3": 4.21, "static_bulk_modulus_GPa": 58, "bulk_modulus_at_0_K_GPa": 57, "bulk_modulus_at_300_K_GPa": 56, "heat_capacity_at_constant_pressure_at_300_K_J_per_K_mol_atoms": 22.7, "specific_heat_at_300_K_J_per_g_K": 0.306}, "measured": ["The measured bulk modulus is 58.2 GPa, from the elastic constants, on a single crystal (quoted by Toher et al., arXiv:1611.05714, 2016).", "The measured linear thermal expansion is 4.2 × 10⁻⁶/K, at 300 K (quoted by Nath et al., arXiv:1603.06924, 2016).", "Measured: Grüneisen parameter 0.6 (high-temperature value, thermal expansion).", "Measured: bulk modulus 57.3 GPa (4-coordinated).", "Measured: bulk modulus 58.2 GPa.", "Measured: bulk modulus 58.2 GPa (zincblende).", "Measured: density 4.26 g/cm³ (300 K).", "Measured: density 4.29 g/cm³ (zincblende, 300 K).", "Measured: heat capacity 48.4 J/(mol K), or 24.2 J/(K·mol of atoms) (273 K).", "Measured: heat capacity 10.92 cal/(mol K) (273.15 K).", "Measured: heat capacity 11.07 cal/(mol K) (298 K).", "Measured: linear thermal expansion coefficient 3.7 10⁻⁶/K (zincblende, 300 K).", "Measured: linear thermal expansion coefficient 4.1 10⁻⁶/K.", "Measured: linear thermal expansion coefficient 4.88 10⁻⁶/K (300 K).", "Measured: volume 28.86 Å³/atom (diffraction)."], "ground_state": {"method": "r²SCAN+rVV10", "program": "dft", "energy_above_hull_meV_per_atom": 0, "magnetic_order": "none"}, "notes_on_the_results": {"notes": ["The wavevectors were chosen by the learned potentials PET-OMAD and PET-MAD, which give 2.3 and 3.2 × 10⁻⁶/K for the mean coefficient, on structures that the potentials relaxed and DFT didn't. In our tests such a set typically missed a denser one's mean coefficient by 1%, and one time in ten by 4%.", "Modes with a negative Grüneisen parameter, which stiffen as the crystal swells, take 1.8 × 10⁻⁶/K from the mean coefficient, which is 29% of what the rest adds. They lie at 68 cm⁻¹ on average, with 83% of their kinetic energy on Sb.", "In DFT the crystal passes our test of stability at the wavevectors that give these numbers, near the volume that zero-point motion gives it. It is stable throughout the zone in the learned potentials PET-OMAD, PET-MAD and PET-OMat, on structures that the potentials relaxed and DFT didn't.", "A separate calculation of its harmonic spectrum, by frozen waves, found no imaginary mode at its own wavevectors."]}, "run_times": {"this_property": ["The learned potential PET-OMAD, relaxation, and quasi-harmonic phonons in supercells (2-atom unit cell): 24 s on 4 vCPUs (AMD EPYC).", "The learned potential PET-MAD, relaxation, and quasi-harmonic phonons in supercells (2-atom unit cell): 39 s on 4 vCPUs (AMD EPYC).", "The learned potential PET-OMat, relaxation, and quasi-harmonic phonons in supercells (2-atom unit cell): 28 s on 4 vCPUs (AMD EPYC).", "r²SCAN+rVV10 single point, 10 runs: from 4 s (2 atoms, 7×7×7 k-mesh) to 52 s (4 atoms, 196 k-points) on 4 vCPUs (Intel Xeon), summing to 3.5 min.", "r²SCAN+rVV10 single point, 34 runs (12 atoms): from 30 s to 1.9 min (both of those: 72 k-points) on 16 vCPUs (Intel Xeon), summing to 37 min.", "Together these used 10 vCPU-hours."]}}